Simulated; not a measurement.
{"material": "amorphous Nb₅₃La₄₇ oxide", "family": "optical oxide films and glasses", "design": {"base": "Nb", "second": "La", "second_percent": 47, "third": null, "third_percent": 0, "fourth": null, "fourth_percent": 0}, "nominal_atomic_percent": {"La": 15.51, "Nb": 17.49, "O": 67.0}, "method": "The learned potential PET-MAD-S 1.6 cooled 6 melts of about 101 atoms (starting temperature 3700 to 4300 K) at 80 to 94 K/ps, with its pressure corrected to DFT's, to 45% of their starting temperature, and then to 300 K in a few ps. r²SCAN+rVV10 then relaxed each glass's atoms and volume at 0 K. Springs kept the hot anions from pairing. So fast a quench leaves more disorder than a real glass has, and the composition may really crystallise or unmix. VASP then calculated the cells in r²SCAN+rVV10 at one k-point, without spin. A cell counts as relaxed if no force is over 0.15 eV/Å. A learned potential proposes how the ions follow a strain or a field, and directions in which it slides are pinned. That can leave one cell's modulus a fifth too high. The moduli are Voigt's averages, an upper bound. Neighbours are counted within 1.32 times the cation's usual distance to its three nearest anions, and their means are over the cations. The mean bond length averages each kind of bond's median. The formation energy is from the elements' crystals and molecules, whose runs had their own cutoff and k-meshes, with no correction. The electrons' responses are plain r²SCAN's. The spectrum is of independent electrons on a finer mesh, with the empty bands raised by HSE06's shift. Tauc's line is fitted where α is 30,000 to 200,000 per cm, and no gap is given where it ends well below the cells' lowest transitions. The index is at 633 nm, from ε∞ in a finite field, with that spectrum's dispersion.", "check_against_measurements": {"summary": "Against measurements on dense films and bulk glasses of oxides and oxynitrides, this method's mean error, and its root-mean-square error in a change, were: density 1% low and 5% (45 cases); Young's modulus 18% low and 21% (29 cases); index 1% high and 3% (34 cases); dielectric constant κ 3% low and 37% (76 cases); Tauc gap 13% low and 23% (31 cases, and 1 with no value). Over amorphous materials of all sorts, they were 1% high and 2% for 50 bond lengths, and 1% high and 13% for 53 coordination numbers. No formation energy or thermal conductivity was compared.", "properties": {"density": {"bar": "met", "least_change_taken_as_resolved": "12%"}, "Young's modulus": {"bar": "missed, with an error in a change of 21% (23% among films), against a bar of 11% and 64% for predicting no change", "least_change_taken_as_resolved": "26%"}, "refractive index": {"bar": "missed, with an error in a change of 4.1% among films, against a bar of 3.5% and 19% for predicting no change", "least_change_taken_as_resolved": "7%"}, "dielectric constant κ": {"bar": "missed, with an error in a change of 37% (45% among films), against a bar of 15% and 90% for predicting no change", "least_change_taken_as_resolved": "57%"}, "Tauc gap": {"bar": "missed, with an error in a change of 23%, against a bar of 9% and 39% for predicting no change", "least_change_taken_as_resolved": "26%"}, "mean bond length": {"bar": "missed, with an error in a change of 2.7% among films, against a bar of 2% and 22% for predicting no change", "least_change_taken_as_resolved": "4%"}, "mean coordination number": {"bar": "missed, with an error in a change of 13% (15% among films), against a bar of 10% and 69% for predicting no change", "least_change_taken_as_resolved": "17%"}}}, "known_limit": "In the comparison with measurements, five of nine films with much La or Zr had a calculated κ of 1.6 to 1.8 times the measured one, though two of LaLuO₃ had a third too little. So a rise in κ that comes from adding either may not be real.", "density_g_per_cm3": {"mean": 5.463, "standard_error": 0.11, "cells": 6}, "youngs_modulus_gpa": {"mean": 80.858, "standard_error": 5.155, "cells": 6}, "refractive_index": {"mean": 2.086, "standard_error": 0.03, "cells": 4}, "static_dielectric_constant": {"mean": 23.041, "standard_error": 2.031, "cells": 4}, "tauc_gap_ev": {"mean": 4.703, "standard_error": 0.045, "cells": 4}, "mean_coordination": {"mean": 6.595, "standard_error": 0.096, "cells": 6}, "mean_bond_length_angstrom": {"mean": 2.261, "standard_error": 0.004, "cells": 6}, "formation_energy_ev_per_atom": {"mean": -3.336, "standard_error": 0.01, "cells": 6}, "reuss_lower_bound_on_youngs_modulus_gpa": 68.938, "neighbours": {"La": {"O": {"number": 7.862, "median_distance_angstrom": 2.511}}, "Nb": {"O": {"number": 5.472, "median_distance_angstrom": 1.941}}, "O": {"La": {"number": 1.82, "median_distance_angstrom": 2.511}, "Nb": {"number": 1.429, "median_distance_angstrom": 1.941}}}, "spectrum": {"note": "Near and below the gap it includes the defect states that so fast a quench leaves.", "photon_energy_ev": [3.7, 4.2, 4.7, 5.2, 5.7, 6.2, 6.7, 7.2, 7.7], "epsilon_2": [0.0, 0.0, 0.07, 0.6, 2.149, 4.093, 5.107, 5.228, 4.823]}, "notes_on_the_results": {"remarks": ["HSE06's highest filled and lowest empty levels at Γ, which may be a defect's, lie 4.45, 4.52, 4.67, 4.91 eV apart in the cells. It puts the six levels on each side of the gap 1.09 eV further apart, on average, than r²SCAN does.", "Tauc's line is fitted to the cells' mean r²SCAN spectrum of independent electrons, raised by that much, where α is 30,000 to 200,000 cm⁻¹. α first reaches 10,000 cm⁻¹ at 4.85 eV and 100,000 cm⁻¹ at 5.35 eV.", "The cells' own indices are 2.136, 2.093, 2.116, 1.996, and those cells' mean density is 5.389 g/cm³."]}, "run_times": ["melt and quench on the learned potential PET-MAD-S 1.6 (with VASP's single points, to correct its pressure), 6 runs (97 to 103 atoms): 6,158 to 10,362 s each on 4 vCPUs (AMD EPYC, Intel Xeon).", "r²SCAN+rVV10 relaxation in VASP, 6 runs (97 to 103 atoms): 708 to 4,243 s each on 16 vCPUs (AMD EPYC, Intel Xeon).", "r²SCAN response to a field in VASP, 4 runs (97 to 103 atoms): 2,148 to 6,552 s each on 16 vCPUs (AMD EPYC, Intel Xeon).", "r²SCAN+rVV10 force constants in VASP, 4 runs (97 to 103 atoms): 773 to 2,411 s each on 16 vCPUs (AMD EPYC, Intel Xeon).", "r²SCAN+rVV10 elastic constants in VASP, 6 runs (97 to 103 atoms): 1,531 to 2,876 s each on 16 vCPUs (AMD EPYC, Intel Xeon).", "HSE06 levels in VASP, 4 runs (97 to 103 atoms): 350 to 638 s each on 16 vCPUs (AMD EPYC).", "r²SCAN optical spectrum in VASP, 4 runs (97 to 103 atoms): 831 to 1,897 s each on 16 vCPUs (AMD EPYC, Intel Xeon).", "r²SCAN response to a field in VASP (again, by damped steps, as the Born charges had missed their sum rule) (103 atoms): 3,616 s on 16 vCPUs (Intel Xeon)."]}